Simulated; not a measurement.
{"formula": "Sc2Ru", "space_group": "I4/mmm", "property": "orbital make-up of the electronic states", "method": {"name": "r²SCAN, with Löwdin's projections of the states", "program": "our DFT code", "known_error": "In our tests on 61 crystals, our DFT code and VASP agreed within 0.05 eV on a centre and 1 point on a share nine times in ten, but another choice of orbitals often changes a share by 10 to 60% of itself, and typically moves a centre by 0.1 eV, or by 0.3 for an early metal's d and 0.7 for a metal's p."}, "notes": ["Our DFT code projects the states on free atoms' orbitals, made orthogonal by Löwdin's method, and our own script averages over energy, so counts and shares are approximate.", "A shell's centre is the mean energy of the middle 80% of its filled states, over all its element's atoms, and its marks are the means around their 10% and 90% points. Its count includes its share of the bonds, so a formally empty shell has one too.", "Energies are from the Fermi level, and states are counted down to −12 eV, or −17 for Sc 3d. A shell may have gaps between its marks, so its centre is a mean and needn't be a level. Weight in a distant band can pull a mark far out, and the centre too.", "Densities of states are of both spins, and are converged to about 5%, except beside narrow peaks and in dips. Those at the Fermi level are averaged over about 0.1 eV, so beside a steep edge they take in its tail.", "The rest of the states lies in shells that aren't named, such as most elements' outer s, or in no orbital, as between the atoms. Most metals' empty p shells aren't projected on, so their neighbours' counts and shares take in part of that weight.", "The d shell of Sc is wide enough to take in part of the neighbours' states, so its weight in the filled states and at the Fermi level can be too high."], "caution": "The crystal's structure or ground state is in some doubt; see the notes after the results.", "values": {"filled_shells": {"Sc 3d": {"electrons_per_atom": 1.8, "centre_eV": -1.95, "lower_mark_eV": -3.4, "upper_mark_eV": -0.5}, "Ru 4d": {"electrons_per_atom": 7.5, "centre_eV": -2.45, "lower_mark_eV": -3.5, "upper_mark_eV": -1.4}}, "states_at_the_fermi_level_per_eV_per_atom": 0.12, "mean_states_per_eV_per_atom_in_ranges_from_the_fermi_level": {"−1.5 to 0 eV": 0.63, "−0.3 to 0 eV": 0.23, "0 to 0.3 eV": 0.45, "0 to 1.5 eV": 1.07}, "shares_at_the_fermi_level_percent": {"Sc 3d": 57, "Ru 4d": 11, "the rest": 32}, "states_at_the_fermi_level_per_eV_per_atom_of_its_element": {"Sc 3d": 0.11, "Ru 4d": 0.04}}, "structure": {"cell": {"a": 3.236, "c": 11.366}, "sites": [["Sc", "4e", 0, 0, 0.367], ["Ru", "2a", 0, 0, 0]], "relaxed_in": "r²SCAN", "starting_structure": "a calculated one, made by putting other elements into a structure from the Materials Project or the Crystallography Open Database and relaxing it with the learned potential PET-OMat"}, "ground_state": {"method": "r²SCAN", "program": "our DFT code", "energy_above_hull_meV_per_atom": 0, "magnetic_order": "none"}, "notes_on_the_results": {"notes": ["Within 1.5 eV of the Fermi level the density of states, per eV and atom and averaged over about 0.1 eV, is highest (1.67) at +0.55 eV. Within 1.5 eV of the Fermi level it is lowest (0.10) at −0.05 eV.", "The remaining notes are on the crystal's structure and ground state.", "The ground state's bands, in r²SCAN, touch or overlap only slightly, and that functional can close a real gap."]}, "run_times": {"this_property": ["Our DFT code, r²SCAN single point with density of states (3 atoms, 11×11×11 k-mesh, 21×21×21 k-mesh for the density of states): 20 s on 4 vCPUs (AMD EPYC)."]}}